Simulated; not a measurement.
{"formula": "TmAsSe", "space_group": "Pnma", "property": "electric field gradients and quadrupole couplings", "method": {"name": "r²SCAN", "program": "our DFT code", "known_error": "These runs use's own PAW data, which differ from the ground state's."}, "notes": ["The gradients are for atoms at rest. Vzz is the tensor's principal value of largest size. A coupling is the size of eQVzz/h, for the isotope's tabulated quadrupole moment Q (Stone, IAEA, INDC(NDS)-0833, 2021).", "In our tests on five metals of lanthanides with 4f in the core, each relaxed in both codes, our DFT code's and VASP's gradients at atoms other than the lanthanide and Pt differed by up to a quarter, and small ones and their asymmetries by more.", "Any hyperfine field from the 4f moments of Tm is left out.", "The remaining notes are on the crystal's structure and ground state.", "Tm is calculated as trivalent, with its 4f electrons held in the core, so their moment and levels are left out. Its PAW file is pslibrary's, regenerated with an added f projector that was set by agreement with VASP.", "Tm's empty 4f level may really lie below the conduction band, and narrow the gap."], "caution": "Some of these results are doubtful; see the notes after them.", "values": {"sites": {"Tm": {"Vzz_1e21_V_per_m2": null}, "As": {"Vzz_1e21_V_per_m2": -31.6, "asymmetry": 0.18, "Vzz_axis": "along a", "isotope": "75As", "quadrupole_coupling_size_MHz": 238, "highest_NQR_line_MHz": 120}, "Se": {"Vzz_1e21_V_per_m2": -4.08, "asymmetry": 0.27}}}, "structure": {"cell": {"a": 17.257, "b": 3.85, "c": 3.88}, "sites": [["Tm", "4c", 0.1397, 0.25, 0.2358], ["As", "4c", 0.0015, 0.25, 0.7168], ["Se", "4c", 0.3124, 0.25, 0.2381]], "relaxed_in": "r²SCAN", "starting_structure": "a calculated one from the Materials Project"}, "ground_state": {"method": "r²SCAN", "program": "our DFT code", "energy_above_hull_meV_per_atom": 0, "magnetic_order_without_4f_moments": "none"}, "notes_on_the_results": {"notes": ["In 10²¹ V/m², Vzz comes out as +5.1 (asymmetry 0.25) at Tm. That isn't given as a value, since the 4f electrons are frozen as a round shell, which leaves out their own gradient.", "By Löwdin's projections in our DFT code, As's p orbital along the axis of Vzz holds 1.47 electrons, and the two across it 0.99 each on average. These counts move charge from anions to cations, so they compare only between sites with like neighbours, and to about 0.03 electron. In our tests such counts followed large changes of a gradient, but not always those of about 10%.", "At Se, a coarser mesh of k-points may change the gradient by up to a quarter, or by 0.04 × 10²¹ V/m² where it is small.", "The remaining notes are on the crystal's structure and ground state.", "The ground state's bands, in r²SCAN, touch or overlap only slightly, and that functional can close a real gap."]}, "run_times": {"this_property": ["Our DFT code, r²SCAN single point with electric field gradients (12 atoms, 756 k-points): 2.6 min on 4 vCPUs (Intel Xeon).", "Our DFT code, r²SCAN single point with electric field gradients on a coarser k-mesh as a check (12 atoms, 324 k-points): 65 s on 4 vCPUs (Intel Xeon).", "Our DFT code, r²SCAN single point (12 atoms, 160 k-points): 31 s on 4 vCPUs (AMD EPYC).", "Together these used 17 vCPU-minutes."]}}